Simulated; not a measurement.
{"formula": "HfTiCu2", "space_group": "Pmmn", "property": "Bader charges", "method": {"name": "r²SCAN, with Bader's analysis of the density", "program": "our DFT code", "known_error": "In our tests on over 100 crystals, our DFT code's and VASP's mean charges of an element differed by 0.01 e in the median, and by about 0.3 e at most, in perchlorates, where our DFT code's match a calculation with all the electrons."}, "notes": ["A Bader charge is not an oxidation state: in a salt it's usually smaller, and in an alloy it also counts how the atoms share the space.", "Our own script averages the atoms' charges, and gives any maximum of the density on a bond between two like atoms of a non-metal or metalloid to those atoms.", "Electrons between the atoms, as in an electride, count as an atom's unless the density has a maximum there.", "The values leave out spin–orbit coupling.", "The remaining notes are on the crystal's structure and ground state.", "r²SCAN can give a metal moments that are too large, or that the real one lacks, and can choose the wrong order."], "values": {"mean_charges_e": {"Hf": 1.3, "Ti": 1.12, "Cu": -1.21}, "mean_basin_volumes_Å3": {"Hf": 15.1, "Ti": 11.8, "Cu": 17.6}}, "structure": {"origin_choice": 2, "cell": {"a": 4.413, "b": 6.008, "c": 4.681}, "sites": [["Hf", "2a", 0.25, 0.25, 0.2099], ["Ti", "2b", 0.25, 0.75, 0.2247], ["Cu", "4e", 0.25, 0.0044, 0.6859]], "relaxed_in": "r²SCAN", "starting_structure": "a calculated one from the Alexandria database"}, "ground_state": {"method": "r²SCAN", "program": "our DFT code", "energy_above_hull_meV_per_atom": 55, "magnetic_order": "ferromagnetic"}, "run_times": {"this_property": ["Our DFT code, r²SCAN single point with Bader charges (8 atoms, 672 k-points, spin-polarised): 48 s on 16 vCPUs (Intel Xeon)."]}}